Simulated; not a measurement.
{"formula": "Co3InSn5", "space_group": "C2/m", "property": "magnetic ground state among collinear orders", "method": {"name": "r²SCAN", "program": "dft", "known_error": "On metals of V to Ni other than oxides and halides in our tests, it told rightly whether a magnet has a net moment or is an antiferromagnet in 82 of 96, made strong magnets' net moments 14% too large on average, and gave moments to 13 of 22 that have no magnetic order. Its competing phases and elements may have used any of our builds. Put on one zero, their energies agreed within 0.13 meV per atom in nine of ten, but about one magnetic run in fifty ended in another state."}, "notes": ["The moments are spins alone, and a site's is that within a sphere whose radius is about 0.4 of its atom's shortest bond.", "A label such as Co1 counts that element's sites, in the structure's order.", "The values with spin–orbit coupling rest on a further run, with no atom moved and the spins started along c. All the others leave it out.", "The polarisation is averaged over about 0.1 eV.", "Moments that are too large can reverse the polarisation's sign, as they do in iron.", "r²SCAN puts the magnetic metals Cr, Fe and Co too low in energy beside many of their compounds, so one that has been made can seem unstable, most of all where that element is among its competing phases. r²SCAN puts grey tin, the reference for Sn, about 0.1 eV per atom too far below white tin, the metal (against the real difference in Mehl et al., arXiv:2010.07168). So a metal's formation energy can be about 0.1 eV too high for each Sn atom, as our fit to measured intermetallics also finds, with a wide scatter. That changes its energy above the hull only where elemental Sn is a competing phase.", "In our tests r²SCAN made most magnetic metals' net moments too large, a few by over half. A weak moment can be several times too large, and even a large one may not be real."], "caution": "Some of these results are doubtful; see the notes after them.", "structure": {"cell": {"a": 11.085, "b": 8.77, "c": 9.471, "beta": 122.51}, "sites": [["Co", "2a", 0, 0, 0], ["Co", "2c", 0, 0, 0.5], ["Co", "4i", 0.333, 0, 0.8337], ["Co", "4i", 0.3394, 0, 0.334], ["In", "4i", 0.0966, 0, 0.3132], ["Sn", "4g", 0, 0.2822, 0], ["Sn", "4i", 0.2372, 0, 0.022], ["Sn", "4i", 0.4234, 0, 0.6414], ["Sn", "8j", 0.1627, 0.2164, 0.6645]], "relaxed_in": "r²SCAN", "starting_structure": "a calculated one from the Alexandria database"}, "values": {"magnetic_order": "ferromagnetic", "kind_of_order_is_decided_in_this_method": true, "net_moment_μB_per_formula_unit": 2.05, "magnetisation_T": 0.12, "site_moments_μB": {"Co1": 0.91, "Co2": 0.85, "Co3": 0.87, "Co4": 0.83}, "spin_polarisation_at_fermi_level_percent": 81, "with_spin_orbit": {"sizes_of_spin_moments_μB": {"Co": 0.85}, "net_spin_moment_μB_per_formula_unit": 2.04}, "without_it_on_the_same_k_points": {"sizes_of_spin_moments_μB": {"Co": 0.85}, "net_spin_moment_μB_per_formula_unit": 2.04}, "list_of_orders": [{"order": "parallel spins", "energy_meV_per_magnetic_atom": 0}, {"order": "spins opposed in none of the Co4–Co4 pairs at 3.25 Å, none of the Co3–Co3 pairs at 3.33 Å, none of the Co2–Co4 pairs at 4.68 Å and half of the Co3–Co4 pairs at 4.68 Å", "energy_meV_per_magnetic_atom": 10.3}, {"order": "spins opposed in none of the Co4–Co4 pairs at 3.25 Å, none of the Co3–Co3 pairs at 3.33 Å, none of the Co2–Co4 pairs at 4.68 Å and all of the Co3–Co4 pairs at 4.68 Å", "energy_meV_per_magnetic_atom": 20}, {"order": "spins opposed in all of the Co4–Co4 pairs at 3.25 Å, all of the Co3–Co3 pairs at 3.33 Å, half of the Co2–Co4 pairs at 4.68 Å and all of the Co3–Co4 pairs at 4.68 Å", "energy_meV_per_magnetic_atom": 42}]}, "ground_state": {"method": "r²SCAN", "program": "dft", "energy_above_hull_meV_per_atom": 80}, "notes_on_the_results": {"notes": ["By their coarse meshes of k-points, the list's energies can be several meV off.", "This is the lowest state found from 29 collinear starts. The list's distances and energies, per Co, are from rougher runs with fewer k-points, on the structure relaxed from parallel spins. With the two compared states relaxed and with the full k-points, the best other state of short period (spins opposed in none of the Co4–Co4 pairs at 3.25 Å, none of Co3–Co3 at 3.33 Å, none of Co2–Co4 at 4.68 Å and all of Co3–Co4 at 4.68 Å) lies 23 meV per Co higher. An order that turns over less often, as with two layers up and two down, or unevenly, as with one spin in four, lies closer to parallel spins, at +11.3 meV per Co with the full k-points, but isn't counted as the best other state. The list leaves out further states, from +26 up."]}}